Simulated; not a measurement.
{"formula": "CdBe2Se3", "space_group": "Fdd2", "property": "point defect", "of": {"defect": "F on Se's site", "site": ["Se", "16b", 0.0268, 0.4243, 0.6218]}, "method": {"name": "r²SCAN supercell at one k-point, searched from several starting structures in PBEsol, corrected for its size, and set against HSE06's band edges", "program": "VASP 6.6.1, with our DFT code for the band edges and the permittivity, and pydefect 0.10.1 for the correction"}, "notes": ["The remaining notes are on the crystal's structure and ground state.", "The gap in r²SCAN is typically 20 to 30% too narrow, by our tests."], "caution": "Some of these results are doubtful; see the notes after them.", "values": {"host_band_gap_eV": 3.34, "stable_charges": [1, -1], "further_charges_may_be_stable": true, "transition_levels": [{"charges": "+1/-1", "above_valence_band_eV": 1.77, "below_conduction_band_eV": 1.58}], "formation_energy_with_fermi_level_at_valence_band_top_eV": {"+1": 0.2, "0": 2.0, "-1": 3.73}, "formation_energy_with_fermi_level_in_mid_gap_eV": 1.87, "growth_for_these_energies": {"favours_the_defect": "most", "chemical_potentials_from_elements_at_0_K_eV": {"F": -5.08, "Se": -1.53}, "in_equilibrium_with": ["the phases into which the crystal would decompose, in its place", "elemental Cd", "solid BeSe from the Materials Project", "solid CdSe from the Materials Project", "solid BeF₂ from the Materials Project"]}, "capture_of_a_carrier": {"charge_before": -1, "captures": "hole", "zero_phonon_line_eV": 1.74, "relaxation_energy_eV": 0.49, "mean_phonon_energy_meV": 30, "huang_rhys_factor": 16.2, "classical_barrier_to_nonradiative_capture_eV": 0.78, "emission_peak_if_radiative_eV": 1.24, "emission_width_at_300_K_eV": 0.4}}, "structure": {"cell": {"a": 7.817, "b": 23.376, "c": 10.769}, "sites": [["Cd", "16b", 0.0056, 0.172, 0], ["Be", "8a", 0, 0, 0.0007], ["Be", "8a", 0, 0, 0.4989], ["Be", "16b", 0.0016, 0.1649, 0.4972], ["Se", "16b", 0.0033, 0.2635, 0.1389], ["Se", "16b", 0.0268, 0.4243, 0.6218], ["Se", "16b", 0.0283, 0.082, 0.6102]], "relaxed_in": "r²SCAN", "starting_structure": "a calculated one from the Alexandria database"}, "ground_state": {"method": "r²SCAN", "program": "our DFT code", "energy_above_hull_meV_per_atom": 52, "magnetic_order": "none"}, "notes_on_the_results": {"notes": ["Charges from +1 to −1 were calculated, in a supercell of 72 atoms whose images lie 10.8 Å apart. There, at one mean-value k-point, away from Γ, VASP relaxed 14 defect structures with PBEsol, and then, with r²SCAN, the best at each charge that the defect held. A relaxation stops, often at its first step in the second functional, once it is predicted to gain under 4 meV more in the first or 8 meV in the second, and that gain is counted. One that runs out of steps may have up to 50 meV left. The size correction (after Kumagai and Oba) uses a static permittivity of 8.8 to 9.3 by axis. Of three sites it is on the one that is lowest at a charge of +1, by 0.07 and 0.26 eV in PBEsol. Its other charges were started only there, and on another site its levels may differ.", "Aligned by the mean electrostatic potential, HSE06's valence-band top lies 0.31 eV below r²SCAN's, and its conduction-band bottom 0.11 eV above r²SCAN's, whose gap is 2.92 eV with the supercell's settings. Unless it is said below, a deep level stays put while those edges move, so its depth changes by that edge's shift.", "The level (+1/−1) takes more than one electron at once, but there the charge 0 lies 0.03 eV higher, so near that a negative U isn't shown.", "At a charge of +1, it has 2 Be at 1.64 Å, where Se had 2 Be at 2.21 Å and 2 Cd at 2.61 Å (of which 2 Cd are now 3.28 to 3.55 Å away), and lies 0.6 Å off the site. At a charge of −1, it has 2 Be at 1.60 Å, where Se had 2 Be at 2.21 Å and 2 Cd at 2.61 Å (of which 2 Cd are now 2.91 to 3.04 Å away), and lies 1.1 Å off the site.", "These energies put the crystal 52 meV per atom above its competing phases of other formulas, so it is taken as level with them, which narrows the chemical potentials' range or fixes them.", "At a charge of −1 the defect can capture a hole from the valence-band top, which frees 1.74 eV. The atoms then move, by 4.0 amu^½ Å in mass-weighted distance, and give 0.49 eV to phonons, so the emission peaks at 1.24 eV. Of that relaxation, 0.09 eV is the correction for the cell's size, mostly for the ions' polarisation beyond it. The motion and its forces are only those within the cell. By the forces that set off that motion, the phonons' mean energy is 30 meV, and so the Huang–Rhys factor is 16. That makes the band 0.29 eV wide at half its height in the cold, and 0.40 eV at 300 K. The two states' parabolas cross 0.78 eV up, which is the classical barrier to capture without light. Any error in HSE06's gap passes into these energies. This capture is at the level (0/−1), 1.74 eV above the valence-band top and 1.61 eV below the conduction-band bottom. That isn't among the levels above, since the state at a charge of 0 misses being stable by 0.03 eV where it comes nearest. In that state, with one unpaired electron and 44% of the atoms' spin on two Cd, it has 2 Be at 1.62 Å, where Se had 2 Be at 2.21 Å and 2 Cd at 2.61 Å (of which 2 Cd are now 2.92 to 3.05 Å away), and lies 0.9 Å off the site. Stiff modes rule the phonons' mean energy, so the Huang–Rhys factor is a lower bound. In our tests in GaN, this method's emission peaks were 0.15 to 0.9 eV too low.", "F₂ is taken as no richer than at 1000 K and 1 bar, and all else is at 0 K. No growth is in equilibrium with so unstable a crystal. Its own atoms' chemical potentials are on average 0.05 eV higher than those that are used, and one element's may be many times that, which would shift the formation energies, but not the levels.", "Only the nearest neighbours are listed, so longer bonds may be left out. HSE06 often makes so wide a gap too narrow, by a few tenths of an eV or, in the widest, by over 2 eV, so levels may lie further from one edge or both than is given, and one just inside the true gap may be missed. The edges' error also passes into the formation energies of charged states, and of those with a shallow or localised carrier."], "on_the_method": {"known_error": "Twenty donors' levels were 0.15 eV from measured ones on average, but the seven deeper than 0.1 eV were 0.4 off and the worst 1.4; formation energies were 0.5 eV off for Schottky and Frenkel pairs, nearly all in halides, and a like calculation of neutral oxygen vacancies was 0.8 eV off."}}, "run_times": {"this_property": ["Our DFT code, r²SCAN single point (24 atoms, 25 k-points): 26 s on 4 vCPUs (AMD EPYC).", "Our DFT code, HSE06 single point with band energies (24 atoms, 25 k-points, bands at 2 k-points): 4.1 min on 16 vCPUs (AMD EPYC).", "Our DFT code, r²SCAN single point with band energies (24 atoms, 48 k-points, bands at 4 k-points): 36 s on 4 vCPUs (AMD EPYC).", "Our DFT code, r²SCAN DFPT Γ-point phonons, permittivity and Born charges with their ground state (24 atoms, 32 k-points, further k-points of its own for the field's response): 3.4 min on 16 vCPUs (AMD EPYC).", "pydefect, finite-size charge corrections, 14 runs: 2 to 3 s each on 4 vCPUs, summing to 35 s.", "Its runs, timed or not, include those on the perfect crystal, and any on an element, but not those behind its hull of competing phases."]}}